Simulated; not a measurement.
{"formula": "Ca3LaSe4", "space_group": "I4/mmm", "property": "orbital make-up of the electronic states", "method": {"name": "r²SCAN+rVV10, with Löwdin's projections of the states", "program": "our DFT code", "known_error": "In our tests on 61 crystals, our DFT code and VASP agreed within 0.05 eV on a centre and 1 point on a share nine times in ten, but another choice of orbitals often changes a share by 10 to 60% of itself, and typically moves a centre by 0.1 eV, or by 0.3 for an early metal's d and 0.7 for a metal's p."}, "notes": ["Our DFT code projects the states on free atoms' orbitals, made orthogonal by Löwdin's method, and our own script averages over energy, so counts and shares are approximate.", "A shell's centre is the mean energy of the middle 80% of its filled states, over all its element's atoms, and its marks are the means around their 10% and 90% points. Its count includes its share of the bonds, so a formally empty shell has one too.", "Energies are from the Fermi level, and states are counted down to −12 eV, or −17 for La 5d and Se 4p. A shell may have gaps between its marks, so its centre is a mean and needn't be a level. Weight in a distant band can pull a mark far out, and the centre too.", "Densities of states are of both spins, and are converged to about 5%, except beside narrow peaks and in dips. Those at the Fermi level are averaged over about 0.1 eV, so beside a steep edge they take in its tail.", "The rest of the states lies in shells that aren't named, such as most elements' outer s, or in no orbital, as between the atoms. Most metals' empty p shells aren't projected on, so their neighbours' counts and shares take in part of that weight.", "The empty d shell of Ca is projected on for the shares, and not for the counts.", "The d shells of Ca and La are wide enough to take in part of the neighbours' states, so their weight in the filled states and at the Fermi level can be too high.", "The f shell of La is empty in the free atom, so its count is mixed in from other states, and its weight in the filled states and at the Fermi level depends much on the projection.", "These states are calculated without spin–orbit coupling, which would split Se 4p."], "structure": {"cell": {"a": 5.956, "c": 11.907}, "sites": [["Ca", "2a", 0, 0, 0], ["Ca", "4d", 0, 0.5, 0.25], ["La", "2b", 0, 0, 0.5], ["Se", "4c", 0, 0.5, 0], ["Se", "4e", 0, 0, 0.2458]], "relaxed_in": "r²SCAN+rVV10", "starting_structure": "a calculated one from the Alexandria database"}, "values": {"filled_shells": {"La 5d": {"electrons_per_atom": 2.2, "centre_eV": null, "lower_mark_eV": null, "upper_mark_eV": -0.2}, "La 4f": {"electrons_per_atom": 0.2, "centre_eV": -3.5, "lower_mark_eV": -4.8, "upper_mark_eV": -0.4}, "Se 4p": {"electrons_per_atom": 5.1, "centre_eV": -4.35, "lower_mark_eV": -5.4, "upper_mark_eV": -3.6}}, "states_at_the_fermi_level_per_eV_per_atom": 0.25, "mean_states_per_eV_per_atom_in_ranges_from_the_fermi_level": {"−1.5 to 0 eV": 0.083, "−0.3 to 0 eV": 0.22, "0 to 0.3 eV": 0.32, "0 to 1.5 eV": 1.07}, "shares_at_the_fermi_level_percent": {"La 5d": 44, "Ca 3d": 40, "Se 4p": 6, "La 4f": 6, "the rest": 6}, "states_at_the_fermi_level_per_eV_per_atom_of_its_element": {"Ca 3d": 0.27, "La 5d": 0.88, "La 4f": 0.11, "Se 4p": 0.028}}, "ground_state": {"method": "r²SCAN+rVV10", "program": "our DFT code", "energy_above_hull_meV_per_atom": 46, "magnetic_order": "none"}, "notes_on_the_results": {"notes": ["Part of La 5d lies far down, among the s bands, which pull its lower mark down to −11.5 eV, and can pull its centre too, which comes out at −4.19 eV, so neither is given as a value.", "Within 1.5 eV of the Fermi level the density of states, per eV and atom and averaged over about 0.1 eV, is highest (3.33) at +1.40 eV. Unaveraged, it is under 0.002, as in a gap or a very light band, from about −2.94 to −0.84 eV."]}, "run_times": {"this_property": ["Our DFT code, r²SCAN+rVV10 single point with density of states, 2 runs (8 atoms, 7×7×7 k-mesh, 13×13×13 k-mesh for the density of states): 21 to 29 s each on 16 vCPUs (Intel Xeon).", "Of these, the runs added for the analysis of the shells (methods run: r²SCAN+rVV10) used 7.7 vCPU-minutes.", "Of these, the runs added for the analysis of the Fermi level (methods run: r²SCAN+rVV10) used 5.6 vCPU-minutes.", "A calculation may also rest on runs that weren't added for it."]}}